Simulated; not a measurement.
{"formula": "SnPO4", "space_group": "P2_1/c", "property": "refractive index and optical absorption", "method": {"name": "r²SCAN by independent particles, moved to HSE06's gap, without excitons, local fields, phonons or spin–orbit coupling", "program": "dft", "known_error": "In our tests on 54 crystals with direct gaps over 1.2 eV, it missed the refractive index measured below the gap by 3% on average, while Abbe numbers were about a quarter too high, and absorption near the edge was often only half the measured."}, "notes": ["Coordinates of k are in the reciprocal axes of the conventional cell.", "The remaining notes are on the crystal's structure and ground state.", "The gap in r²SCAN is typically 20 to 30% too narrow, by our tests."], "caution": "The crystal's structure or ground state is in some doubt; see the notes after the results.", "values": {"refractive_index_at_long_wavelengths": 1.78, "electronic_permittivity": 3.17, "refractive_index_at_589_nm": 1.81, "refractive_index_at_589_nm_by_polarisation": {"at 26° from c": 1.79, "at 53° from a": 1.81, "along b": 1.83}, "birefringence_at_long_wavelengths": 0.034, "birefringence_at_589_nm": 0.039, "abbe_number": 37, "onset_of_direct_absorption_at_1_per_μm_eV": 4.97, "onset_above_band_gap_eV": 0.18, "onset_of_direct_absorption_at_10_per_μm_eV": 5.43, "direct_absorption_at_589_nm_per_μm": 0, "efficiency_of_an_ideal_solar_cell_0.5_μm_thick_by_direct_absorption_percent": 0.0}, "structure": {"cell": {"a": 4.882, "b": 15.014, "c": 9.921, "beta": 117.6}, "sites": [["Sn", "4e", 0.0931, 0.099, 0.4213], ["Sn", "4e", 0.1766, 0.1415, 0.9481], ["P", "4e", 0.1795, 0.7395, 0.8922], ["P", "4e", 0.4607, 0.524, 0.7048], ["O", "4e", 0.0254, 0.6786, 0.4212], ["O", "4e", 0.068, 0.7327, 0.719], ["O", "4e", 0.1168, 0.6539, 0.955], ["O", "4e", 0.1252, 0.5423, 0.6727], ["O", "4e", 0.3258, 0.0055, 0.624], ["O", "4e", 0.4226, 0.1071, 0.84], ["O", "4e", 0.4663, 0.2517, 0.5355], ["O", "4e", 0.4719, 0.0613, 0.1219]], "relaxed_in": "r²SCAN", "starting_structure": "a guess, made by putting other elements into another crystal's structure, and relaxing or resizing it with learned potentials"}, "ground_state": {"method": "r²SCAN", "program": "dft", "energy_above_hull_meV_per_atom": 0, "magnetic_order": "none"}, "notes_on_the_results": {"notes": ["Every transition is moved up by 0.78 eV, which makes the least direct gap 4.89 eV, as in HSE06. The band gap in HSE06 is 4.78 eV, and without phonons nothing is absorbed between the two.", "The transition across r²SCAN's least direct gap, at a point near k = (0.05, 0, 0.4), is weak: its Kane energy 2|p|²/m is 0.22 eV, as a mean over polarisations. That is summed over the 2 transitions within about 0.03 eV of the lowest. The first transition at that point whose mean Kane energy is 1 eV or more lies 0.55 eV higher.", "Some polarisation reaches 1 per μm at 4.90 eV, and at 5.37 eV all of them do, a spread of 0.47 eV. The first polarisation lies along b and the last nearly perpendicular to the bc plane, 90° apart.", "Up to 12 eV, the mean ε₂, smoothed by 0.1 eV, has peaks of 2.0 at 5.7 eV, 3.6 at 6.6 eV, 3.0 at 7.1 eV and 3.1 at 8.3 eV.", "The onsets share the error of HSE06's gap. In our tests on crystals other than halides to which it gave 4 to 6 eV, HSE06 missed 14 measured band gaps by 0.4 eV on average, nearly always too narrow, and 28 edges of absorption by as much, either way.", "The remaining notes are on the crystal's structure and ground state.", "Learned potentials relaxed some other structures of this formula and put them higher, and DFT didn't calculate them, so one may still be lower."]}, "run_times": {"this_property": ["HSE06 single point with band energies (48 atoms, 8 k-points, bands at 5 k-points): 37 s on 16 vCPUs (AMD EPYC).", "r²SCAN single point with independent-particle optics (48 atoms, 24 k-points, 311 bands, k·p interpolation between the k-points): 63 s on 16 vCPUs (AMD EPYC).", "r²SCAN single point with independent-particle optics (48 atoms, 24 k-points, 1 k-point for the optics, 81 empty bands): 33 s on 16 vCPUs (AMD EPYC).", "Together these used 35 vCPU-minutes."]}}